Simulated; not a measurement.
{"formula": "ZrCuSi", "space_group": "Pnma", "property": "orbital make-up of the electronic states", "method": {"name": "r²SCAN, with Löwdin's projections of the states", "program": "our DFT code", "known_error": "In our tests on 61 crystals, our DFT code and VASP agreed within 0.05 eV on a centre and 1 point on a share nine times in ten, but another choice of orbitals often changes a share by 10 to 60% of itself, and typically moves a centre by 0.1 eV, or by 0.3 for an early metal's d and 0.7 for a metal's p."}, "notes": ["Our DFT code projects the states on free atoms' orbitals, made orthogonal by Löwdin's method, and our own script averages over energy, so counts and shares are approximate.", "A shell's centre is the mean energy of the middle 80% of its filled states, over all its element's atoms, and its marks are the means around their 10% and 90% points. Its count includes its share of the bonds, so a formally empty shell has one too.", "Energies are from the Fermi level, and states are counted down to −12 eV, or −17 for Zr 4d and Si 3p. A shell may have gaps between its marks, so its centre is a mean and needn't be a level. Weight in a distant band can pull a mark far out, and the centre too.", "Densities of states are of both spins, and are converged to about 5%, except beside narrow peaks and in dips. Those at the Fermi level are averaged over about 0.1 eV, so beside a steep edge they take in its tail.", "The rest of the states lies in shells that aren't named, such as most elements' outer s, or in no orbital, as between the atoms. Most metals' empty p shells aren't projected on, so their neighbours' counts and shares take in part of that weight."], "values": {"filled_shells": {"Zr 4d": {"electrons_per_atom": 3.2, "centre_eV": -2.33, "lower_mark_eV": -6.5, "upper_mark_eV": -0.3}, "Cu 3d": {"electrons_per_atom": 9.6, "centre_eV": -3.89, "lower_mark_eV": -4.8, "upper_mark_eV": -2.6}, "Si 3p": {"electrons_per_atom": 3.3, "centre_eV": -3.38, "lower_mark_eV": -5.8, "upper_mark_eV": -1.2}}, "states_at_the_fermi_level_per_eV_per_atom": 0.39, "mean_states_per_eV_per_atom_in_ranges_from_the_fermi_level": {"−1.5 to 0 eV": 0.52, "−0.3 to 0 eV": 0.46, "0 to 0.3 eV": 0.33, "0 to 1.5 eV": 0.34}, "shares_at_the_fermi_level_percent": {"Zr 4d": 70, "Si 3p": 9, "Cu 3d": 9, "the rest": 12}, "states_at_the_fermi_level_per_eV_per_atom_of_its_element": {"Zr 4d": 0.83, "Cu 3d": 0.1, "Si 3p": 0.11}}, "structure": {"cell": {"a": 6.509, "b": 3.928, "c": 7.24}, "sites": [["Zr", "4c", 0.0078, 0.25, 0.196], ["Cu", "4c", 0.1728, 0.25, 0.5775], ["Si", "4c", 0.2807, 0.25, 0.9014]], "relaxed_in": "r²SCAN", "starting_structure": "a calculated one from the Materials Project"}, "ground_state": {"method": "r²SCAN", "program": "our DFT code", "energy_above_hull_meV_per_atom": 0, "magnetic_order": "none"}, "notes_on_the_results": {"notes": ["Within 1.5 eV of the Fermi level the density of states, per eV and atom and averaged over about 0.1 eV, is highest (0.79) at the lower end of that range. Within 1.5 eV of the Fermi level it is lowest (0.28) at +1.25 eV."]}, "run_times": {"this_property": ["Our DFT code, r²SCAN single point with density of states (12 atoms, 270 k-points, 1,530-point k-mesh for the density of states): 28 s on 16 vCPUs (AMD EPYC)."]}}